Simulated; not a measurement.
{"formula": "MgVRh4Ga2", "space_group": "P4/mmm", "property": "relaxed structure and formation energy", "method": {"name": "r²SCAN", "program": "dft", "known_error": "On magnetic metals in our tests, it missed measured formation enthalpies by 0.08 eV per atom and volumes by 2% on average. Its competing phases and elements may have used any of our builds. Put on one zero, their energies agreed within 0.13 meV per atom in nine of ten, but about one magnetic run in fifty ended in another state."}, "notes": ["A learned potential took the relaxation's first steps, and DFT finished it. No distortion of lower symmetry was looked for, except any that an order of spins or orbitals brings, so the crystal may be unstable against one.", "The hull is built from a list of measured and predicted phases of these elements, in the same method. Most of those were relaxed by a learned potential and then loosely by DFT, which in a few left the potential's cell as it was.", "In our tests the cohesive energies of 22 transition metals missed by 0.4 eV per atom on average, and a compound carries its elements' errors in proportion.", "The states at the Fermi level are averaged over about 0.1 eV.", "A label such as Ga1 counts that element's sites, in the structure's order.", "Our list of phases has no other structure of this formula, so none was compared.", "r²SCAN can give a metal moments that are too large, or that the real one lacks, and can choose the wrong order."], "values": {"formation_energy_eV_per_atom": -0.696, "energy_above_hull_meV_per_atom": 0, "cohesive_energy_eV_per_atom": 4.92, "band_gap_eV": 0.0, "states_at_fermi_level_per_eV_per_atom": 0.26, "unenhanced_sommerfeld_coefficient_mJ_per_K2_per_mol_of_atoms": 0.61, "density_g_per_cm3": 9.45, "volume_Å3_per_atom": 13.75, "magnetic_order": "antiferromagnetic", "kind_of_order_is_decided_in_this_method": true, "net_moment_μB_per_formula_unit": 0.0, "dimensions_of_bonding": 3, "is_polar": false, "nearest_neighbours_Å": {"Rh–Ga": 2.59, "V–Rh": 2.59, "Mg–Rh": 2.64}, "neighbours": {"Mg": "8 Rh at 2.64 Å and 6 Ga (2 at 3.01 and 4 at 3.02 Å)", "V": "8 Rh at 2.59 Å and 6 Ga (2 at 3.01 and 4 at 3.02 Å)", "Rh": "2 V at 2.59 Å, 4 Ga (2 at 2.59 and 2 at 2.64 Å), 2 Mg at 2.64 Å and 6 Rh (1 at 2.93, 4 at 3.02 and 1 at 3.08 Å)", "Ga1": "8 Rh at 2.59 Å, 2 Mg at 3.01 Å and 4 V at 3.02 Å", "Ga2": "8 Rh at 2.64 Å, 2 V at 3.01 Å and 4 Mg at 3.02 Å"}, "lowest_mixture_of_other_formulas": [{"formula": "MgRh3Ga2", "space_group": "P-3m1", "share_of_atoms": 0.75, "formation_energy_eV_per_atom": -0.778, "structure_is_by_analogy": true}, {"formula": "VRh", "space_group": "Cmmm", "share_of_atoms": 0.25, "formation_energy_eV_per_atom": -0.442, "structure_is_from": "the Materials Project"}], "energy_above_that_mixture_meV_per_atom": -1}, "structure": {"cell": {"a": 4.276, "c": 6.016}, "sites": [["Mg", "1a", 0, 0, 0], ["V", "1d", 0.5, 0.5, 0.5], ["Rh", "4i", 0, 0.5, 0.2562], ["Ga", "1b", 0, 0, 0.5], ["Ga", "1c", 0.5, 0.5, 0]], "relaxed_in": "r²SCAN", "before_relaxation": {"source": "a calculated one from the Open Quantum Materials Database", "space_group": "P4/mmm", "cell": {"a": 4.305, "c": 6.082}, "sites": [["Mg", "1a", 0, 0, 0], ["V", "1d", 0.5, 0.5, 0.5], ["Rh", "4i", 0, 0.5, 0.2573], ["Ga", "1b", 0, 0, 0.5], ["Ga", "1c", 0.5, 0.5, 0]]}}, "notes_on_the_results": {"notes": ["The formation energy is relative to hcp Mg, bcc V, fcc Rh and α-Ga.", "The relaxed crystal is itself among the listed phases, one from OQMD.", "It has no gap, as the valence and conduction bands overlap, by at least 0.32 eV."]}, "run_times": {"relaxation_and_ground_state": ["The learned potential PET-OMat, first guess at the structure, which DFT may not use (8 atoms): 6 s on 4 vCPUs (Intel Xeon).", "r²SCAN single point, 10 runs: from 7 s (8 atoms, 256 k-points, light settings) to 57 s (16 atoms, 128 k-points, spin-polarised, light settings) on 4 vCPUs (Intel Xeon), summing to 4.8 min.", "r²SCAN single point (16 atoms, 400 k-points, spin-polarised): 28 s on 16 vCPUs (Intel Xeon).", "r²SCAN relaxation, 2 runs (spin-polarised): 12 s (8 atoms, 360 k-points, 6 steps) and 29 s (16 atoms, 200 k-points, 4 steps) on 16 vCPUs (Intel Xeon).", "r²SCAN single point with band energies, 3 runs (16 atoms, 400 k-points, spin-polarised): from 27 s (bands at 30 k-points) to 76 s (bands at 302 k-points) on 16 vCPUs (Intel Xeon), summing to 2.5 min.", "Together these used 79 vCPU-minutes."]}}